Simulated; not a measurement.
{"formula": "Y2CoRhB2N2", "space_group": "P-4m2", "property": "orbital make-up of the electronic states", "method": {"name": "r²SCAN, with Löwdin's projections of the states", "program": "our DFT code", "known_error": "In our tests on 61 crystals, our DFT code and VASP agreed within 0.05 eV on a centre and 1 point on a share nine times in ten, but another choice of orbitals often changes a share by 10 to 60% of itself, and typically moves a centre by 0.1 eV, or by 0.3 for an early metal's d and 0.7 for a metal's p."}, "notes": ["Our DFT code projects the states on free atoms' orbitals, made orthogonal by Löwdin's method, and our own script averages over energy, so counts and shares are approximate.", "A shell's centre is the mean energy of the middle 80% of its filled states, over all its element's atoms, and its marks are the means around their 10% and 90% points. Its count includes its share of the bonds, so a formally empty shell has one too.", "What a shell has below the lowest energy that is counted, as in the 2s bands of N, O and F, is left out, so its count can be short.", "Energies are from the Fermi level, and states are counted down to −12 eV. A shell may have gaps between its marks, so its centre is a mean and needn't be a level. Weight in a distant band can pull a mark far out, and the centre too.", "Densities of states are of both spins, and are converged to about 5%, except beside narrow peaks and in dips. Those at the Fermi level are averaged over about 0.1 eV, so beside a steep edge they take in its tail.", "The rest of the states lies in shells that aren't named, such as most elements' outer s, or in no orbital, as between the atoms. Most metals' empty p shells aren't projected on, so their neighbours' counts and shares take in part of that weight.", "The d shell of Y is wide enough to take in part of the neighbours' states, so its weight in the filled states and at the Fermi level can be too high."], "caution": "The crystal's structure or ground state is in some doubt; see the notes after the results.", "values": {"filled_shells": {"Y 4d": {"electrons_per_atom": 1.6, "centre_eV": -3.88, "lower_mark_eV": -7.2, "upper_mark_eV": -1.0}, "Co 3d": {"electrons_per_atom": 7.9, "centre_eV": -1.57, "lower_mark_eV": -4.1, "upper_mark_eV": -0.5}, "Rh 4d": {"electrons_per_atom": 8.1, "centre_eV": -3.56, "lower_mark_eV": -6.2, "upper_mark_eV": -1.1}, "B 2p": {"electrons_per_atom": 2.2, "centre_eV": -4.48, "lower_mark_eV": -6.7, "upper_mark_eV": -1.0}, "N 2p": {"electrons_per_atom": 4.1, "centre_eV": -4.52, "lower_mark_eV": -7.0, "upper_mark_eV": -2.0}}, "states_at_the_fermi_level_per_eV_per_atom": 0.2, "mean_states_per_eV_per_atom_in_ranges_from_the_fermi_level": {"−1.5 to 0 eV": 0.62, "−0.3 to 0 eV": 0.33, "0 to 0.3 eV": 0.16, "0 to 1.5 eV": 0.28}, "shares_at_the_fermi_level_percent": {"Co 3d": 44, "Y 4d": 22, "Rh 4d": 17, "B 2p": 9, "N 2p": 4, "the rest": 4}, "states_at_the_fermi_level_per_eV_per_atom_of_its_element": {"Y 4d": 0.17, "Co 3d": 0.71, "Rh 4d": 0.28, "B 2p": 0.069, "N 2p": 0.033}}, "structure": {"cell": {"a": 3.559, "c": 7.515}, "sites": [["Y", "2g", 0, 0.5, 0.3355], ["Co", "1a", 0, 0, 0], ["Rh", "1b", 0.5, 0.5, 0], ["B", "2g", 0, 0.5, 0.8452], ["N", "2g", 0, 0.5, 0.6453]], "relaxed_in": "r²SCAN", "starting_structure": "a calculated one from the Open Quantum Materials Database"}, "ground_state": {"method": "r²SCAN", "program": "our DFT code", "energy_above_hull_meV_per_atom": 1, "magnetic_order": "ferromagnetic", "kind_of_order_is_decided_in_this_method": false}, "notes_on_the_results": {"notes": ["Within 1.5 eV of the Fermi level the density of states, per eV and atom and averaged over about 0.1 eV, is highest (0.92) at −1.30 eV. It stays above half of that from −2.08 to −0.33 eV, which reaches beyond those 1.5 eV. Within 1.5 eV of the Fermi level it is lowest (0.15) at +0.20 eV.", "The remaining notes are on the crystal's structure and ground state.", "The magnetic order is undecided, since the lowest states are too close to rank with confidence. DFT often gives a metal weak moments that the real one lacks, so this one's may not be real."]}, "run_times": {"this_property": ["Our DFT code, r²SCAN single point with density of states (8 atoms, 500 k-points, 2,916-point k-mesh for the density of states, spin-polarised): 42 s on 16 vCPUs (AMD EPYC)."]}}